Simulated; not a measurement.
{"formula": "MgCd7Te8", "space_group": "F-43m", "property": "piezoelectric response", "method": {"name": "r²SCAN+rVV10, from the Berry phases and stresses of strained cells, the Born charges and the vibrations at Γ, at 0 K, with the response to a field in r²SCAN", "program": "dft", "known_error": "In our tests of r²SCAN on three crystals like wurtzite, d₃₃ was 2 to 20% from the measured one, and a soft crystal's coefficients, or those whose electrons' and atoms' parts largely cancel, can be much further off."}, "notes": ["The coefficients are the independent ones of one domain, in Voigt's notation, with x along a and y in the plane of a and b. e is for a held strain, and d for a free crystal.", "The values leave out spin–orbit coupling.", "The remaining notes are on the crystal's structure and ground state.", "The gap in r²SCAN+rVV10 is typically 20 to 30% too narrow, by our tests.", "With spin–orbit coupling a gap in r²SCAN+rVV10 is usually too narrow, so it needn't be nearer the real one than the gap without."], "caution": "Some of these results are doubtful; see the notes after them.", "structure": {"cell": {"a": 13.013}, "sites": [["Mg", "4a", 0, 0, 0], ["Cd", "4b", 0.5, 0.5, 0.5], ["Cd", "24g", 0.0007, 0.25, 0.25], ["Te", "16e", 0.1236, 0.1236, 0.1236], ["Te", "16e", 0.625, 0.625, 0.625]], "relaxed_in": "r²SCAN+rVV10", "starting_structure": "an ordered model of a disordered alloy, made by putting other elements into a structure from the Materials Project or the Crystallography Open Database and relaxing it with the learned potential PET-OMat"}, "values": {"largest_longitudinal_e_C_per_m2": 0.12, "largest_longitudinal_d_pC_per_N": 3.0, "largest_shear_d_pC_per_N": 5.3, "size_of_hydrostatic_d_pC_per_N": 0.0, "largest_longitudinal_g_mV_m_per_N": 34.2, "largest_thickness_coupling_k2_percent": 0.2, "largest_shear_thickness_coupling_k2_percent": 0.6, "largest_clamped_film_e31f_C_per_m2": 0.11, "largest_harvesting_figure_GPa": 0.1, "e_C_per_m2": {"e14": 0.1}, "d_pC_per_N": {"d14": 5.3}, "elastic_constants_GPa": {"C11": 52.8, "C12": 37.1, "C44": 19.2}}, "ground_state": {"method": "r²SCAN+rVV10", "program": "dft", "energy_above_hull_meV_per_atom": 1, "magnetic_order": "none"}, "notes_on_the_results": {"notes": ["The longitudinal e is largest in size along [111], at +0.12 C/m². Of that, −0.67 comes from the electrons with the atoms held, and +0.79 from the atoms' shifts, to which the vibration at 141 cm⁻¹ (51% Cd and 49% Te, by kinetic energy) gives +0.67.", "A plate's most nearly longitudinal thickness vibration has a coupling k² of up to 0.2%, with the plate's normal along [111]. Along it, the static permittivity with the cell held is 9.9, and the stiffness against stretching is 68 GPa. A shear thickness vibration's k² is up to 0.6%, with the normal along [110]. Its motion is along (x, y, z) = (0.00, 0.00, 1.00), with an e of 0.10 C/m² in size and a stiffness at zero field of 19.2 GPa. The static permittivity along that normal is 9.9.", "In a film that its substrate holds in the plane, the transverse coefficient e₃₁,f, which is the charge on its faces for a stretch in the plane, is up to 0.11 C/m² in size, with the film's normal along [111]. With that normal, e₃₁,f is −0.11 C/m² for any stretch in the plane. Of the −0.11, +0.63 comes from the electrons with the atoms held, and −0.74 from the atoms' shifts, to which the vibration at 141 cm⁻¹ (51% Cd and 49% Te, by kinetic energy) gives −0.63. The harvesting figure e₃₁,f²/ε is up to 0.1 GPa, with the normal along [111], where the film's relative permittivity is 10.0.", "In size, the largest longitudinal d is 3.0 pC/N, along [111]. The largest voltage coefficient g of a plate with electrodes on its faces, which is d over the free crystal's permittivity, both along its normal, is 34.2 mV m/N, along [111]. The largest shear coefficient of any cut is 5.3 pC/N in size, with the field along [001], and the shear in the plane normal to the field. The crystal isn't polar, so an equal pressure on all sides gives no polarisation.", "The electrons' and the atoms' parts largely cancel, so e and the figures that follow from it are rough.", "The remaining notes are on the crystal's structure and ground state.", "The ground state's band edges weren't searched for again with spin–orbit coupling, so its gap with that may be too wide."]}, "run_times": {"this_property": ["r²SCAN+rVV10 finite-difference Γ-point phonons with their ground state (16 atoms, 4×4×4 k-mesh): 10 min on 4 vCPUs (Intel Xeon 6975P-C).", "r²SCAN DFPT permittivity and Born charges with their ground state (16 atoms, 4×4×4 k-mesh, 4×4×4 k-mesh for the density and further k-points of its own for the field's response): 8.3 min on 4 vCPUs (Intel Xeon Platinum 8375C).", "r²SCAN+rVV10 single point with Berry-phase polarisation, 3 runs (16 atoms, 4×4×4 k-mesh): 2.7 to 4.8 min each on 4 vCPUs, summing to 11 min.", "Together these used 2.0 vCPU-hours."]}}